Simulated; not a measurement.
{"material": "amorphous Hf₇₆La₁₄Al₁₀ oxide", "nominal_atomic_percent": {"Al": 3.47, "Hf": 26.39, "La": 4.86, "O": 65.28}, "how_its_cells_were_made": "The learned potential PET-MAD-S 1.6 cooled 6 melts of about 98 atoms (starting temperature 4300 to 4500 K) at 94 to 99 K/ps, with its pressure corrected to DFT's, to 45% of their starting temperature, and then to 300 K in a few ps. VASP, in r²SCAN+rVV10 without spin, then relaxed each glass's atoms and volume at 0 K. Springs kept the hot anions from pairing. So fast a quench leaves more disorder than a real glass has, and the composition may really crystallise or unmix.", "cell": "Number 1 of 6. One cell's values scatter about the glass's.", "atoms_in_the_cell": {"Al": 3, "Hf": 26, "La": 5, "O": 64}, "structure": {"method": "A learned potential's quench, last relaxed in r²SCAN+rVV10 by our DFT code.", "cubic_cell_side_angstrom": 10.778, "positions_angstrom": {"Al": [[4.14, 2.27, 0.59], [9.85, 8.19, 7.57], [9.92, 9.36, 4.45]], "Hf": [[5.94, 1.66, 2.93], [9.81, 10.09, 9.73], [7.94, 9.45, 1.95], [2.39, 3.64, 5.65], [4.3, 4.83, 3.25], [2.24, 0.36, 9.84], [7.44, 0.46, 6.71], [5.04, 3.11, 8.52], [9.3, 1.42, 2.17], [5.77, 7.27, 1.87], [2.3, 0.35, 3.86], [2.86, 6.4, 0.47], [3.0, 6.43, 8.01], [10.37, 4.86, 6.88], [1.76, 9.59, 6.7], [4.38, 0.91, 6.31], [0.88, 6.16, 3.3], [7.27, 3.54, 5.26], [10.12, 1.6, 5.2], [8.6, 6.74, 4.89], [0.53, 9.0, 1.71], [4.32, 9.97, 1.63], [6.49, 4.99, 10.6], [8.57, 4.43, 2.12], [1.51, 3.04, 1.98], [6.56, 5.79, 7.46]], "La": [[10.06, 6.4, 10.3], [4.94, 8.14, 5.25], [5.49, 8.8, 9.17], [1.68, 3.57, 9.19], [8.78, 2.51, 9.6]], "O": [[0.91, 9.81, 10.66], [3.99, 4.81, 8.74], [8.89, 0.4, 0.44], [4.81, 5.59, 1.0], [3.07, 1.88, 4.89], [1.54, 4.09, 3.72], [8.99, 2.63, 3.9], [5.45, 3.26, 10.59], [2.91, 10.74, 7.85], [1.59, 6.09, 9.55], [6.58, 6.57, 9.36], [8.35, 5.05, 6.46], [10.52, 5.81, 5.02], [0.41, 2.96, 6.17], [8.53, 4.59, 0.01], [3.88, 10.1, 10.42], [1.09, 7.19, 1.17], [5.85, 4.15, 6.52], [2.79, 6.09, 2.66], [3.52, 2.64, 7.13], [2.44, 7.79, 6.58], [7.98, 5.07, 3.96], [0.4, 1.26, 9.37], [10.25, 5.47, 2.13], [3.52, 2.06, 9.66], [1.71, 4.94, 7.12], [5.85, 9.06, 2.9], [10.27, 6.56, 7.88], [10.34, 2.88, 1.24], [3.67, 5.0, 5.1], [9.93, 10.25, 2.79], [7.31, 5.97, 1.52], [0.41, 8.15, 3.63], [10.22, 4.05, 8.73], [5.3, 0.99, 1.1], [3.3, 10.09, 5.36], [7.1, 7.24, 6.09], [8.46, 0.31, 8.43], [7.66, 2.66, 1.67], [6.59, 8.8, 0.55], [0.26, 9.44, 8.02], [8.87, 8.46, 8.98], [2.33, 9.85, 2.33], [6.92, 4.07, 8.77], [7.52, 0.41, 2.83], [9.51, 8.63, 0.73], [5.96, 3.56, 3.64], [9.7, 8.28, 5.86], [5.84, 1.4, 7.78], [2.37, 1.46, 0.94], [3.97, 7.99, 1.33], [5.46, 6.47, 3.64], [8.44, 8.25, 3.54], [0.61, 1.56, 3.37], [8.89, 10.7, 5.34], [5.8, 9.95, 6.63], [0.67, 10.52, 5.19], [8.48, 2.28, 6.44], [3.66, 7.47, 9.6], [6.16, 1.52, 5.18], [4.89, 6.97, 7.29], [3.81, 3.11, 2.18], [4.31, 0.44, 3.29], [2.01, 4.39, 0.61]]}}, "density": {"method": "The volume that VASP's r²SCAN+rVV10 gave after the learned potential's quench.", "known_error": "It was 4% from the measured density (root mean square) in 45 oxide glasses and dense films.", "g_per_cm3": 8.54}, "thermal_conductivity": {"method": "Calculated by the harmonic theory of Allen and Feldman, in r²SCAN+rVV10 without spin, by our plane-wave PAW DFT code. That relaxed the cell's atoms again at its volume, to 0.003 eV/Å, and found its force constants by perturbation theory, at 500 eV and Γ. They were interpolated to 4×4×4 wavevectors, with the long-ranged forces of the Born charges. A mode's diffusivity sums its couplings to the others by the heat flux, and we gave that sum's delta function a Gaussian's standard deviation of 1.1 meV, which is four spacings of the lower half of the modes. The modes have Bose–Einstein statistics, and the structure is frozen at every temperature. Anharmonicity, the long free paths of sound waves, any electrons' heat and a film's interfaces are left out.", "known_error": "It usually reads low, and it failed its check on films. For about 55 bulk oxide glasses at room temperature, it gave a median 0.8 of the measured value, and 0.65 to 1.1 for eight in ten. About a quarter of those were measured as diffusivities, which we multiplied by our own heat capacities. For 19 oxide and nitride films the median was 0.8 too, but that range was 0.5 to 1.6, and it predicted the changes between one laboratory's films no better than assuming none. In–Zn and In–Ga–Zn oxides read 0.45 to 0.75, and no oxide of Hf or Zr could be checked. Other temperatures are nearly unchecked, and the cold values can be much lower still, as Si₃N₄'s was at 100 K.", "at_300_k_w_per_m_k": 0.801, "along_x_y_and_z_at_300_k_w_per_m_k": [0.762, 0.853, 0.788], "by_temperature_w_per_m_k": {"100 K": 0.397, "150 K": 0.546, "200 K": 0.659, "250 K": 0.742, "300 K": 0.801, "400 K": 0.875, "500 K": 0.916, "600 K": 0.94}}, "dielectric_response": {"method": "Perturbation theory in r²SCAN+rVV10 by our DFT code, on a shifted 2×2×2 mesh, with the ions' part from the harmonic modes at Γ. One soft mode can dominate that part in a cell.", "known_error": "These weren't themselves checked against measurements. In 356 oxide cells both constants were a median 2% above those of a method in VASP, whose static constant erred by about 25% against measured oxides. That one was 1.6 to 1.8 times too high for five of nine films with much La or Zr, and only 0.4 to 0.6 of the four highest measured constants, those of Nb₂O₅, SrTa₂O₆, LaLuO₃ and a bismuth borate.", "electronic_dielectric_constant": 4.25, "static_dielectric_constant": 24.1, "mean_born_charges_e": {"Al": 2.99, "Hf": 4.91, "La": 4.28, "O": -2.47}}, "run_times": ["r²SCAN+rVV10 relaxation, perturbation theory with a field and Allen–Feldman sums in our DFT code (98 atoms): 528 s on 16 vCPUs (AMD EPYC)."]}